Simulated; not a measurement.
{"formula": "WFe4Pt5", "space_group": "P4/mmm", "property": "vacancy", "of": {"defect": "W vacancy", "charge": 0}, "method": {"name": "r²SCAN supercell, relaxed in a fixed cell", "program": "dft", "known_error": "In 25 pure metals the vacancy's energy was 0.3 eV from the measured one on average and up to 1.1 eV off; no alloy or metallic compound was checked, and of magnetic compounds only two oxides, whose O vacancies were 0.3 and 0.9 eV too high."}, "notes": ["It is in an antiferromagnetic supercell of 180 atoms that repeats every 8.2 Å.", "The values leave out spin–orbit coupling.", "The remaining notes are on the crystal's structure and ground state.", "r²SCAN puts the magnetic metals Cr, Fe and Co too low in energy beside many of their compounds, so one that has been made can seem unstable, most of all where that element is among its competing phases.", "r²SCAN can give a metal moments that are too large, or that the real one lacks, and can choose the wrong order."], "caution": "Some of these results are doubtful; see the notes after them.", "values": {"formation_energy_with_its_atom_put_in_its_element_eV": 1.13, "the_same_with_no_atom_moved_eV": 1.28, "element_as": "bcc W (space group Im-3m)", "change_of_net_moment_muB": 0.0}, "structure": {"cell": {"a": 2.735, "c": 18.991}, "sites": [["W", "1a", 0, 0, 0], ["Fe", "2g", 0, 0, 0.2063], ["Fe", "2g", 0, 0, 0.402], ["Pt", "1d", 0.5, 0.5, 0.5], ["Pt", "2h", 0.5, 0.5, 0.1045], ["Pt", "2h", 0.5, 0.5, 0.304]], "relaxed_in": "r²SCAN", "starting_structure": "a calculated one from the Alexandria database"}, "ground_state": {"method": "r²SCAN", "program": "dft", "energy_above_hull_meV_per_atom": 11, "magnetic_order": "antiferromagnetic", "kind_of_order_is_decided_in_this_method": false}, "notes_on_the_results": {"notes": ["The energy with no atom moved is rough, since it adds the gain by relaxing as found on the relaxation's coarser k-points.", "Relaxing moves the nearest atoms: 4 W by 0.03 Å outwards; 8 Pt by 0.05 Å inwards.", "The final run's finer k-points raised the vacancy's energy by 0.14 eV, which is included. A learned potential (PET-OMat) gave DFT its first guess, and found no other low minimum by pushing the atoms around this vacancy.", "The crystal lies above a mixture that has elemental W, so W's chemical potential in it may be above the element's, which would raise the energy by as much.", "The remaining notes are on the crystal's structure and ground state.", "The magnetic order is undecided, since the lowest states are too close to rank with confidence."]}, "run_times": {"this_property": ["Choice of a supercell: 1 s on 16 vCPUs (AMD EPYC).", "The learned potential PET-OMat, relaxations of a supercell with a vacancy (179 atoms, 1 defect position): 51 s on 16 vCPUs (Intel Xeon).", "r²SCAN relaxation in a fixed cell, 2 runs (16 k-points, spin-polarised, 4 steps): 9.3 min (180 atoms) and 13 min (179 atoms) on 16 vCPUs (Intel Xeon).", "r²SCAN single point, 3 runs (spin-polarised): from 26 s (20 atoms, 144 k-points) to 8.3 min (179 atoms, 16 k-points) on 16 vCPUs (Intel Xeon), summing to 11 min.", "r²SCAN single point (179 atoms, 64 k-points, spin-polarised): 15 min on 32 vCPUs (Intel Xeon).", "Together these used 17 vCPU-hours.", "Its runs, timed or not, include those on the perfect crystal, but not any shared ones behind its element's energy."]}}